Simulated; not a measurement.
{"formula": "Zr2NiRuSb2", "space_group": "I-42d", "property": "large polarons", "method": {"name": "r²SCAN, by Fröhlich's model and Feynman's solution of it, from the band masses, the Born charges and the vibrations at Γ", "program": "our DFT code", "known_error": "In our tests on six simple semiconductors and halides, the electrons' coupling lay within 20% of the value that follows from measurements in five (listed by Devreese, arXiv:cond-mat/0004497) and was half of it in CuCl (whose measured phonon we took from memory), and holes, edges of d or f bands and compounds of Pb, Bi or Po weren't tested."}, "notes": ["Spin–orbit coupling is left out. Where an edge is made of the levels of Sb, other than s levels, it can change that carrier's mass severalfold, and the other values change with the mass.", "Masses are in electron masses, at the polar phonons' energy from each band edge, and α is the Fröhlich coupling. The model leaves out short-range forces, which can trap a carrier whatever its α.", "Here k is in the reciprocal vectors of the cell that is given."], "caution": "Some of these results are doubtful; see the notes after them.", "values": {"electron_frohlich_coupling": 0.321, "electron_polaron_binding_meV": 10, "electron_polaron_mass_m_e": 0.78, "hole_frohlich_coupling": 0.283, "hole_polaron_binding_meV": 9.0, "hole_polaron_mass_m_e": 0.61, "mean_longitudinal_polar_phonon_meV": 32}, "structure": {"cell": {"a": 6.215, "c": 12.415}, "sites": [["Zr", "8d", 0.2473, 0.25, 0.125], ["Ni", "4a", 0, 0, 0], ["Ru", "4b", 0, 0, 0.5], ["Sb", "8d", 0.7535, 0.25, 0.125]], "relaxed_in": "r²SCAN", "starting_structure": "a calculated one from the Open Quantum Materials Database"}, "ground_state": {"method": "r²SCAN", "program": "our DFT code", "energy_above_hull_meV_per_atom": 0, "magnetic_order": "none"}, "repeats": [{"of": "large polarons", "report": ["Large polarons: not repeated. In r²SCAN the least direct gap is only 0.90 eV, and under 1 eV VASP's response needs more k-points than we give it time for."]}], "notes_on_the_results": {"notes": ["ε∞ is 17.47 and ε₀ is 25.4, and 1/ε∞ − 1/ε₀, as a mean over directions, is 0.0178. The longitudinal polar modes that screen most lie at about 32 meV.", "Electrons, at a point near k = (0, 0, 0.73): the conductivity mass is 0.74, and α uses ⟨√m⟩² = 0.75. Summed over the polar modes, α is 0.32, and with a mean phonon of 32 meV the length √(ħ/2mω) is 12.7 Å. The polaron is bound by 10.2 meV, and its mass is 0.78.", "Holes, at Γ: the conductivity mass is 0.58, and α uses ⟨√m⟩² = 0.59. Summed over the polar modes, α is 0.28, and with a mean phonon of 32 meV the length √(ħ/2mω) is 14.3 Å. The polaron is bound by 9.0 meV, and its mass is 0.61.", "With so narrow a calculated gap, ε∞ and a light band's mass can be far off, and the polarons' values with them.", "The remaining notes are on the crystal's structure and ground state.", "Without spin–orbit coupling, a narrow gap in r²SCAN of a compound of Sb, Te, Hg or Tl can be too wide as well as too narrow."]}, "run_times": {"this_property": ["Our DFT code, r²SCAN DFPT Γ-point phonons, permittivity and Born charges with their ground state (12 atoms, 5×5×5 k-mesh, further k-points of its own for the field's response): 71 s on 16 vCPUs (Intel Xeon).", "Our DFT code, r²SCAN single point with band energies, 4 runs (12 atoms, 5×5×5 k-mesh): from 15 s (bands at 1 k-point) to 41 s (bands at 49 k-points) on 4 vCPUs (Intel Xeon), summing to 1.9 min.", "Together these used 27 vCPU-minutes."]}}